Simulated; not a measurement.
{"formula": "NaHg", "space_group": "Cmcm", "property": "electric field gradients and quadrupole couplings", "method": {"name": "r²SCAN", "program": "dft", "known_error": "These runs use's own PAW data, which differ from the ground state's."}, "notes": ["The gradients are for atoms at rest. Vzz is the tensor's principal value of largest size. A coupling is the size of eQVzz/h, for the isotope's tabulated quadrupole moment Q (Stone, IAEA, INDC(NDS)-0833, 2021). A site's number counts its element's sites in the structure's order.", "Spin–orbit coupling is left out, which can move the gradients at and beside Hg. In our tests it moved some heavy elements' by next to nothing, and Bi's in Bi₂Se₃ by over half.", "We haven't compared a gradient at Hg with measurement, so the known error doesn't cover it."], "values": {"sites": {"Na1": {"Vzz_1e21_V_per_m2": 0.28, "asymmetry": 0.36, "isotope": "23Na", "quadrupole_coupling_size_MHz": 0.716, "highest_NQR_line_MHz": 0.366}, "Na2": {"Vzz_1e21_V_per_m2": -0.29, "asymmetry": 0.52, "isotope": "23Na", "quadrupole_coupling_size_MHz": 0.733, "highest_NQR_line_MHz": 0.383}, "Hg": {"Vzz_1e21_V_per_m2": 6.58, "asymmetry": 0.22, "Vzz_axis": "towards a neighbouring Na", "isotope": "201Hg", "quadrupole_coupling_size_MHz": 61.6, "highest_NQR_line_MHz": 31.0}}}, "structure": {"cell": {"a": 7.171, "b": 10.772, "c": 5.203}, "sites": [["Na", "4c", 0, 0.1259, 0.25], ["Na", "4c", 0, 0.6819, 0.25], ["Hg", "8g", 0.2096, 0.4119, 0.25]], "relaxed_in": "r²SCAN", "starting_structure": "a measured one from the Crystallography Open Database"}, "ground_state": {"method": "r²SCAN", "program": "dft", "energy_above_hull_meV_per_atom": 0, "magnetic_order": "none"}, "notes_on_the_results": {"notes": ["At Na1 and Na2, a coarser mesh of k-points may change the gradient by up to a quarter, or by 0.04 × 10²¹ V/m² where it is small."]}, "run_times": {"this_property": ["r²SCAN single point with electric field gradients (8 atoms, 1,920 k-points): 64 s on 4 vCPUs (Intel Xeon).", "r²SCAN single point with electric field gradients on a coarser k-mesh as a check (8 atoms, 864 k-points): 78 s on 4 vCPUs (Intel Xeon).", "Together these used 9.5 vCPU-minutes."]}}